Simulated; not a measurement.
{"formula": "AgIn3Sn2S8", "space_group": "R3m", "property": "optical response and colour of a metal", "method": {"name": "r²SCAN", "program": "dft", "known_error": "In our tests on 21 metals, its reflectance near 633 nm missed the measured one by 4 percentage points in the median, but by 19 to 28 in copper, TiN and AuAl₂, and in an earlier test by 38 in VN."}, "notes": ["The spectrum is that of independent particles, without local fields or spin–orbit coupling. The free electrons' damping isn't calculated, but taken as 0.1 eV. The transitions between bands are smeared by 0.1 eV, and their lifetimes, which would smooth peaks and dips, are left out.", "A reflectance is a flat surface's at normal incidence, and the colour is that of its mirror reflection in daylight. They and ε are means over polarisations. The film is free-standing and has that mean ε, and the sunlight is AM1.5G. The sphere is far smaller than the wavelength, and a value for a range is a mean over photon energy.", "The remaining notes are on the crystal's structure and ground state.", "r²SCAN puts Cu's and Ag's filled d levels too high, so such a compound's gap is typically 0.6 to 1.1 eV too narrow, and can close."], "caution": "Some of these results are doubtful; see the notes after them.", "values": {"unscreened_plasma_energy_of_free_electrons_eV": null, "polarisation_of_plasmon_and_onset": "none, as they are those of the mean ε", "lowest_plasmon_eV": null, "interband_onset_eV": 0.85, "reflectance_percent": {"450 nm": 28, "550 nm": 25, "633 nm": 26, "650 nm": 26}, "permittivity_at_633_nm": {"ε1": 9.0, "ε2": 2.4}, "interband_ε2": {"0.5 eV": 0.0, "0.75 eV": 0.08, "1 eV": 6.1, "1.25 eV": 6.5, "1.5 eV": 1.3, "2 eV": 2.6, "3 eV": 4.5, "5 eV": 10}, "colour_CIELAB": {"L*": 58, "a*": 2, "b*": -4, "C*": 4}, "sunlight_absorbed_by_an_opaque_piece_percent": 73, "daylight_through_a_10_nm_film_percent": 67, "width_of_hyperbolic_range_eV": 0.0, "absorption_of_a_small_sphere_in_water_um2_per_um3": {"400 to 700 nm": 5.2, "700 to 1350 nm": 3.4}, "mean_interband_ε2_from_800_to_2500_nm": 3.1}, "structure": {"cell": {"a": 7.982, "c": 18.152}, "sites": [["Ag", "3a", 0, 0, 0], ["In", "9b", 0.1631, 0.8369, 0.2139], ["Sn", "3a", 0, 0, 0.3745], ["Sn", "3a", 0, 0, 0.7734], ["S", "3a", 0, 0, 0.1386], ["S", "3a", 0, 0, 0.6276], ["S", "9b", 0.143, 0.857, 0.4636], ["S", "9b", 0.1791, 0.8209, 0.9603]], "relaxed_in": "r²SCAN", "starting_structure": "a calculated one from the Alexandria database"}, "ground_state": {"method": "r²SCAN", "program": "dft", "energy_above_hull_meV_per_atom": 57, "magnetic_order": "none"}, "notes_on_the_results": {"notes": ["In this method it is a semimetal, whose few free carriers depend on how the Fermi level is smeared. Their plasma energy comes out about 0.5 eV (0.6 across c and 0.4 along c), which is too rough to count as a value, and the plasmon gets none either.", "Up to 8 eV, the mean ε₂ of the transitions between bands has local peaks of 7.1 at 1.2 eV, 10 at 4.8 eV and 11 at 6.0 eV. It first reaches 1 at 0.85 eV.", "Between 0.5 and 5 eV, a small sphere of it in water absorbs with its most prominent peak at 1.36 eV, where its cross-section for each volume is 7.8 μm² per μm³ and ε is 2.8 + 5.4i for the polarisation that absorbs most. By 5 eV that cross-section has risen further, to 32. The sphere's plasmon needs ε₁ near −3.5 and a small ε₂.", "From 6.26 eV to 6.85 eV, ε₁ is negative for one polarisation and positive for another. But to count as hyperbolic it has to be larger in size than ε₂ in both, and no such range is 0.05 eV wide. Within that stretch it comes nearest at 6.48 eV, where ε is −1.4 + 8.3i across c and 0.56 + 7.5i along c."]}, "run_times": {"this_property": ["r²SCAN single point with independent-particle optics (14 atoms, 6×6×6 k-mesh, 93 empty bands): 43 min on 4 vCPUs (AMD EPYC)."]}}